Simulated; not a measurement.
{"formula": "Y3Al2", "space_group": "P4/mbm", "property": "electric field gradients and quadrupole couplings", "method": {"name": "r²SCAN", "program": "dft", "known_error": "In our tests on 74 crystals, 83 quadrupole couplings of various elements lay typically 10% from the measured ones, and within 25% four times in five, though small ones can be far off."}, "notes": ["The gradients are for atoms at rest. Vzz is the tensor's principal value of largest size. A coupling is the size of eQVzz/h, for the isotope's tabulated quadrupole moment Q (Stone, IAEA, INDC(NDS)-0833, 2021). A site's number counts its element's sites in the structure's order."], "caution": "Some of these results are doubtful; see the notes after them.", "structure": {"cell": {"a": 7.95, "c": 4.251}, "sites": [["Y", "2a", 0, 0, 0], ["Y", "4h", 0.1762, 0.6762, 0.5], ["Al", "4g", 0.3818, 0.8818, 0]], "relaxed_in": "r²SCAN", "starting_structure": "a calculated one from the Alexandria database"}, "values": {"sites": {"Y1": {"Vzz_1e21_V_per_m2": 5.37, "asymmetry": 0.0}, "Y2": {"Vzz_1e21_V_per_m2": 4.43, "asymmetry": 0.13}, "Al": {"Vzz_1e21_V_per_m2": -1.09, "asymmetry": 0.94, "Vzz_axis": "at right angles to c", "isotope": "27Al", "quadrupole_coupling_size_MHz": 3.85, "highest_NQR_line_MHz": 1.03}}}, "ground_state": {"method": "r²SCAN", "program": "dft", "energy_above_hull_meV_per_atom": 28, "magnetic_order": "none"}, "notes_on_the_results": {"notes": ["By Löwdin's projections, Al's p orbital along the axis of Vzz holds 0.97 electrons, and the two across it 0.84 each on average. These counts move charge from anions to cations, so they compare only between sites with like neighbours, and to about 0.03 electron. In our tests an imbalance of under 0.2 electron followed the gradient poorly.", "At Y1 and Y2, a coarser mesh of k-points may change the gradient by up to a quarter, or by 0.04 × 10²¹ V/m² where it is small.", "Where the asymmetry is near 1, Vzz's sign and axis say little.", "The remaining notes are on the crystal's structure and ground state.", "The crystal lies 28 meV per atom above another structure of this formula, one built by analogy with a form of Y₃Ga₂, in space group I4/mcm.", "Another structure of this formula, one from the Materials Project in space group P4_2/mnm, lies 25 meV per atom below the crystal."]}, "run_times": {"this_property": ["r²SCAN single point with electric field gradients, 2 runs (10 atoms): 11 s (704 k-points) and 17 s (1,536 k-points) on 16 vCPUs (Intel Xeon).", "r²SCAN single point (10 atoms, 350 k-points): 19 s on 4 vCPUs (Intel Xeon).", "Together these used 8.7 vCPU-minutes."]}}